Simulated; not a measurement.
{"material": "amorphous SiO₂/largely crystalline HfO₂ with an oxide layer of 50% Al and 50% Ge", "family": "dipole layers between amorphous silica and largely crystalline hafnia", "design": {"dopant": "Ge", "codopant": "Al", "share": 50}, "added_cations_1e14_per_cm2": {"Al": 3.63, "Ge": 3.63}, "method": "Learned potentials made this structure. NEP89 quenched the two films, and PET-MAD relaxed them, and then, with every mass set to 25 u, melted the middle of the stack at 5000 K, held it at 3200 K for 4.5 ps, cooled it to 1400 K in 9 ps and then to 100 K, and relaxed it. r²SCAN at 500 eV (PAW, Γ point, dipole correction) then relaxed it for up to 12 steps, towards 0.12 eV/Å. Atoms tagged 0 stayed where the potentials put them, and those tagged 2 moved as one body. The undoped stacks' and crystalline oxides' values were calculated beforehand in the DFT code, with the same PAW files. A threshold shift is the vacuum step of a blank, which is the same stack with a layer of HfO₂, less this stack's.", "check_against_measurements": "This method missed its check: for six elements, differences between mean shifts were 0.32 V off, where 0.25 was allowed and predicting no change gives 0.44. That supports a large change's direction, and not its size. The other quantities are unchecked. Measured with Al alone, in other stacks: +40 mV for each 10¹⁴/cm² (Suarez-Segovia et al., IEEE Electron Device Letters), and +0.12 V for 0.56 nm of its oxide (Zheng et al., IEEE Transactions on Electron Devices, 2022). No measured shift was compared for Ge.", "limits": "There is no silicon channel, gate metal or fixed charge, and the layer was put at the interface by hand. The potentials have no explicit long-range electrostatics. PET-MAD's energies favour large dipoles more than r²SCAN's do, so it probably exaggerates differences between layers. The slab's free faces can set its gap. The melt's height is fixed by an assumed volume for each oxide, which the added thickness mostly repeats.", "note": "This is one small glass. Its step scatters from glass to glass by 0.6 to 1.2 V, depending on the layer, so only the mean of many is a prediction. A state's shares are as the DFT code divides it among the atoms, and another division would give other shares.", "zero_of_the_shifts": "The blank only adds HfO₂ to HfO₂, which should shift nothing, yet its vacuum step lies 0.26 ± 0.05 V from that of the stack with no layer, for an unknown cause. So the zero of these shifts is unsure by about that much, and those from the blank were mostly more negative than the measured ones.", "threshold_shift_of_all_cells_V": {"mean": 0.237, "standard_error": 0.084, "cells": 124, "mean_from_the_stack_with_no_layer": 0.502}, "r2SCAN": {"vacuum_step_hafnia_less_silica_eV": -2.162, "slab_gap_eV": 3.209, "highest_filled_state_shares": {"Si": 0.07, "O": 0.93, "Hf": 0.0, "Ge": 0.0, "Al": 0.0}, "lowest_empty_state_shares": {"Si": 0.02, "O": 0.54, "Hf": 0.18, "Ge": 0.25, "Al": 0.01}, "threshold_shift_V": 1.311, "largest_force_left_eV_per_angstrom": 0.07, "dopants": {"Al": {"effective_coordination_number": 4.25, "oxygen_bond_angstrom": 1.803, "share_of_its_oxygens_on_Si": 0.33, "share_of_its_oxygens_on_Hf": 0.53}, "Ge": {"effective_coordination_number": 4.12, "oxygen_bond_angstrom": 1.776, "share_of_its_oxygens_on_Si": 0.12, "share_of_its_oxygens_on_Hf": 0.69}}, "Si_O_Si_bridges": 43, "oxygens_on_one_Si": 9, "O_O_bonds": 0}, "structure_from_the_learned_potentials": {"cell_angstrom": [10.5, 10.5, 29.0], "elements": "Si O Si O O O O O O Si O O O O Si Si O Si O Si O O O O Si O Si Si O O Si O O Si Si Si O O O Si O Si O O O Si Si Si Si O O O O O O O O O O O Si Si O O Si O O Si O O O O O O O Hf Hf O O Hf O O O Hf O O Hf O Hf O O Hf O Hf O O Hf Hf O O Hf O O Hf O O O O Hf Hf Hf O O O O O Hf O Hf O O O O O O O O Hf Hf O O O Hf Hf Hf O O O O O O Hf Hf O O O O Ge O O Al O Al O O O Al O Al O O Ge O O Ge Ge", "tags": "0001010000110101000111100111100111110110010100100001100100011101111000111121211111212121212121111122121121212222111221222221121112212212122212221111111111111111111111", "positions_angstrom": [[9.522, 5.212, 6.563], [1.116, 10.161, 7.773], [8.882, 2.516, 6.556], [1.163, 10.14, 11.984], [2.77, 6.05, 5.73], [1.486, 2.332, 11.785], [8.828, 3.955, 5.779], [6.67, 3.954, 9.129], [2.35, 8.626, 5.848], [1.227, 9.735, 6.183], [10.157, 0.084, 14.005], [8.752, 6.312, 12.13], [7.623, 1.512, 6.289], [4.496, 8.312, 10.25], [9.323, 7.994, 6.502], [3.412, 4.478, 9.31], [2.025, 3.406, 5.468], [4.542, 7.228, 9.013], [2.175, 1.933, 7.518], [2.141, 0.885, 11.557], [8.445, 1.031, 10.698], [0.12, 1.201, 9.265], [2.97, 4.221, 12.909], [5.944, 7.46, 8.194], [6.15, 8.318, 6.814], [3.432, 0.795, 12.567], [7.544, 7.159, 12.814], [0.039, 8.126, 9.444], [2.58, 0.694, 9.976], [8.635, 5.38, 7.93], [1.447, 2.0, 6.061], [4.689, 9.045, 12.945], [6.133, 2.137, 11.027], [5.458, 8.714, 11.511], [9.27, 4.779, 11.871], [1.763, 3.953, 11.831], [1.71, 0.561, 5.34], [4.241, 3.122, 9.572], [2.354, 9.412, 14.107], [3.375, 7.465, 6.298], [9.518, 6.581, 5.72], [7.073, 0.913, 11.567], [7.717, 8.217, 6.395], [4.374, 5.747, 9.604], [3.365, 7.484, 7.924], [2.111, 4.739, 6.444], [0.867, 9.58, 13.492], [8.258, 4.146, 8.905], [6.875, 0.624, 7.455], [3.033, 4.495, 7.739], [9.944, 7.774, 8.008], [1.706, 3.233, 18.907], [0.373, 4.689, 12.187], [5.924, 9.937, 6.907], [8.842, 2.826, 8.154], [9.71, 9.362, 10.011], [4.935, 7.755, 5.843], [0.576, 4.932, 6.942], [10.242, 9.147, 5.814], [0.097, 8.244, 14.106], [9.228, 0.334, 9.487], [5.772, 2.672, 9.558], [5.98, 1.523, 8.447], [6.321, 10.031, 11.165], [3.744, 10.13, 13.668], [9.014, 4.399, 10.301], [6.372, 7.399, 11.713], [1.67, 0.915, 8.671], [10.326, 1.927, 6.184], [8.086, 10.448, 8.3], [1.115, 7.344, 10.165], [6.057, 8.507, 16.089], [6.102, 6.323, 17.866], [8.364, 2.478, 17.947], [1.432, 4.644, 23.655], [1.221, 10.177, 18.163], [8.437, 6.089, 22.125], [6.012, 3.395, 14.202], [8.41, 1.16, 19.946], [10.269, 7.604, 19.543], [0.858, 9.141, 16.545], [8.785, 10.35, 16.003], [6.68, 2.253, 21.649], [10.196, 2.389, 19.443], [1.426, 2.2, 23.592], [6.38, 0.79, 17.81], [3.181, 3.496, 23.231], [10.354, 1.136, 17.714], [6.682, 3.503, 23.236], [1.403, 0.973, 19.944], [4.935, 9.894, 23.652], [3.25, 2.076, 19.468], [10.179, 7.496, 21.634], [3.218, 7.405, 19.403], [1.343, 1.329, 15.536], [1.704, 8.718, 19.453], [8.39, 0.15, 17.94], [5.31, 9.555, 17.5], [6.685, 10.223, 21.838], [8.438, 9.901, 23.65], [6.603, 2.246, 19.421], [3.185, 4.967, 21.84], [3.526, 3.06, 15.789], [6.611, 7.462, 19.511], [10.182, 10.222, 21.828], [3.511, 8.248, 17.285], [3.18, 2.246, 21.644], [9.816, 9.413, 18.853], [4.935, 0.837, 22.13], [10.185, 8.75, 23.218], [1.433, 0.834, 22.117], [10.174, 2.25, 21.638], [1.663, 6.543, 15.61], [7.776, 4.888, 16.356], [8.464, 6.766, 19.931], [8.433, 2.208, 23.601], [4.935, 6.085, 22.128], [3.107, 0.781, 17.687], [3.186, 8.748, 23.222], [6.695, 7.501, 21.643], [3.189, 7.494, 21.639], [3.187, 10.219, 21.831], [4.929, 4.646, 23.66], [1.398, 6.242, 19.974], [4.89, 6.124, 20.02], [1.435, 7.453, 23.587], [4.948, 1.109, 20.056], [0.954, 4.941, 18.164], [4.306, 4.196, 14.384], [8.445, 7.457, 23.6], [6.684, 4.974, 21.846], [4.452, 5.933, 15.473], [8.433, 0.841, 22.123], [1.434, 6.08, 22.121], [7.06, 6.726, 15.954], [4.928, 2.203, 23.605], [0.019, 4.058, 16.652], [4.94, 7.454, 23.598], [8.434, 4.651, 23.656], [10.184, 4.967, 21.836], [6.867, 4.137, 19.388], [6.69, 8.751, 23.228], [10.18, 3.497, 23.227], [1.436, 9.894, 23.642], [4.57, 3.367, 18.724], [7.957, 8.627, 13.344], [8.852, 2.442, 15.223], [2.993, 1.436, 15.958], [0.067, 6.802, 17.693], [8.934, 7.659, 15.803], [5.442, 4.904, 18.778], [7.346, 1.146, 13.122], [7.596, 2.728, 13.815], [9.943, 4.287, 19.273], [2.993, 5.84, 17.96], [6.88, 6.341, 14.061], [8.978, 9.175, 14.595], [2.173, 4.417, 10.326], [10.088, 1.095, 15.494], [7.223, 8.972, 18.38], [4.168, 0.326, 15.136], [8.839, 3.589, 16.618], [8.479, 3.781, 12.808], [4.869, 8.671, 19.344], [3.225, 6.738, 16.404], [0.256, 7.59, 15.994]]}, "structure_after_r2SCAN": {"cell_angstrom": [10.5, 10.5, 29.0], "elements": "Si O Si O O O O O O Si O O O O Si Si O Si O Si O O O O Si O Si Si O O Si O O Si Si Si O O O Si O Si O O O Si Si Si Si O O O O O O O O O O O Si Si O O Si O O Si O O O O O O O Hf Hf O O Hf O O O Hf O O Hf O Hf O O Hf O Hf O O Hf Hf O O Hf O O Hf O O O O Hf Hf Hf O O O O O Hf O Hf O O O O O O O O Hf Hf O O O Hf Hf Hf O O O O O O Hf Hf O O O O Ge O O Al O Al O O O Al O Al O O Ge O O Ge Ge", "tags": "0001010000110101000111100111100111110110010100100001100100011101111000111121211111212121212121111122121121212222111221222221121112212212122212221111111111111111111111", "positions_angstrom": [[9.522, 5.212, 6.563], [1.116, 10.161, 7.773], [8.882, 2.516, 6.556], [1.217, 10.076, 11.86], [2.77, 6.05, 5.73], [1.524, 2.27, 11.754], [8.828, 3.955, 5.779], [6.67, 3.954, 9.129], [2.35, 8.626, 5.848], [1.227, 9.735, 6.183], [10.196, -0.044, 13.858], [8.794, 6.256, 12.021], [7.623, 1.512, 6.289], [4.44, 8.344, 10.201], [9.323, 7.994, 6.502], [3.404, 4.482, 9.3], [2.025, 3.406, 5.468], [4.542, 7.228, 9.013], [2.175, 1.933, 7.518], [2.19, 0.836, 11.499], [8.446, 1.057, 10.654], [0.134, 1.198, 9.278], [3.025, 4.167, 12.764], [5.944, 7.46, 8.194], [6.15, 8.318, 6.814], [3.47, 0.7, 12.519], [7.532, 7.088, 12.59], [0.026, 8.126, 9.446], [2.638, 0.688, 9.928], [8.635, 5.38, 7.93], [1.447, 2.0, 6.061], [4.782, 8.945, 12.851], [6.124, 2.128, 11.018], [5.496, 8.689, 11.38], [9.305, 4.713, 11.827], [1.767, 3.893, 11.76], [1.71, 0.561, 5.34], [4.24, 3.136, 9.584], [2.391, 9.242, 13.951], [3.375, 7.465, 6.298], [9.518, 6.581, 5.72], [7.066, 0.879, 11.484], [7.717, 8.217, 6.395], [4.353, 5.755, 9.627], [3.365, 7.484, 7.924], [2.111, 4.739, 6.444], [0.902, 9.454, 13.33], [8.258, 4.146, 8.905], [6.875, 0.624, 7.455], [3.033, 4.495, 7.739], [9.944, 7.774, 8.008], [1.663, 3.059, 18.496], [0.392, 4.608, 12.195], [5.924, 9.937, 6.907], [8.842, 2.826, 8.154], [9.697, 9.363, 10.01], [4.935, 7.755, 5.843], [0.576, 4.932, 6.942], [10.242, 9.147, 5.814], [0.084, 8.11, 13.847], [9.236, 0.333, 9.467], [5.766, 2.677, 9.548], [5.98, 1.523, 8.447], [6.321, 10.019, 11.021], [3.784, 9.982, 13.555], [9.067, 4.334, 10.27], [6.432, 7.372, 11.43], [1.67, 0.915, 8.671], [10.326, 1.927, 6.184], [8.086, 10.448, 8.3], [1.095, 7.357, 10.19], [5.994, 8.41, 15.825], [6.05, 6.223, 17.573], [8.359, 2.424, 17.71], [1.378, 4.546, 23.342], [1.182, 10.048, 17.859], [8.383, 5.991, 21.812], [6.039, 3.266, 14.091], [8.361, 1.047, 19.648], [10.218, 7.494, 19.229], [0.783, 9.006, 16.266], [8.713, 10.234, 15.757], [6.626, 2.156, 21.336], [10.156, 2.282, 19.123], [1.372, 2.103, 23.279], [6.341, 0.719, 17.513], [3.127, 3.399, 22.918], [10.307, 1.01, 17.367], [6.628, 3.406, 22.922], [1.344, 0.865, 19.641], [4.881, 9.797, 23.338], [3.205, 1.96, 19.176], [10.125, 7.398, 21.321], [3.179, 7.322, 19.102], [1.379, 1.195, 15.319], [1.648, 8.608, 19.158], [8.322, 0.025, 17.673], [5.227, 9.501, 17.184], [6.631, 10.125, 21.525], [8.384, 9.803, 23.336], [6.554, 2.168, 19.112], [3.131, 4.87, 21.526], [3.556, 2.948, 15.576], [6.563, 7.364, 19.192], [10.128, 10.125, 21.514], [3.43, 8.179, 16.989], [3.126, 2.148, 21.33], [9.78, 9.307, 18.567], [4.881, 0.74, 21.816], [10.131, 8.652, 22.904], [1.379, 0.737, 21.803], [10.12, 2.152, 21.324], [1.645, 6.414, 15.331], [7.741, 4.809, 16.074], [8.411, 6.668, 19.624], [8.379, 2.11, 23.288], [4.881, 5.988, 21.815], [3.115, 0.626, 17.456], [3.132, 8.651, 22.908], [6.641, 7.404, 21.33], [3.135, 7.397, 21.326], [3.133, 10.121, 21.518], [4.875, 4.549, 23.346], [1.358, 6.132, 19.667], [4.834, 6.025, 19.718], [1.381, 7.355, 23.274], [4.904, 1.001, 19.751], [0.963, 4.831, 17.878], [4.363, 4.109, 14.204], [8.391, 7.36, 23.286], [6.63, 4.876, 21.532], [4.471, 5.865, 15.249], [8.379, 0.744, 21.81], [1.38, 5.983, 21.808], [6.99, 6.634, 15.658], [4.874, 2.106, 23.292], [-0.013, 4.011, 16.368], [4.886, 7.356, 23.284], [8.38, 4.554, 23.343], [10.13, 4.87, 21.522], [6.802, 4.058, 19.075], [6.636, 8.653, 22.914], [10.126, 3.4, 22.914], [1.382, 9.797, 23.329], [4.508, 3.272, 18.452], [7.911, 8.552, 13.142], [8.862, 2.312, 15.047], [3.014, 1.331, 15.753], [0.032, 6.682, 17.399], [8.883, 7.541, 15.524], [5.37, 4.812, 18.473], [7.357, 1.021, 13.043], [7.616, 2.613, 13.691], [9.964, 4.187, 19.008], [2.982, 5.745, 17.668], [6.78, 6.246, 13.77], [8.959, 9.095, 14.364], [2.119, 4.382, 10.256], [10.096, 0.972, 15.354], [7.162, 8.88, 18.086], [4.2, 0.154, 15.039], [8.817, 3.528, 16.368], [8.47, 3.739, 12.749], [4.815, 8.575, 19.03], [3.192, 6.662, 16.118], [0.209, 7.441, 15.691]]}, "run_times": ["melt and quench of 2 cells with the learned potential PET-MAD, 64 runs (166 atoms): 2,075 to 5,449 s each on 4 vCPUs (AMD EPYC, Intel Xeon).", "r²SCAN relaxation, 128 runs (166 atoms): 101 to 726 s each on 16 vCPUs (AMD EPYC, Intel Xeon).", "HSE06 single point, 4 runs (166 atoms): 355 to 490 s each on 16 vCPUs (AMD EPYC)."]}